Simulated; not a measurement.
{"formula": "YGaSn2", "space_group": "P4/mmm", "property": "electric field gradients and quadrupole couplings", "method": {"name": "r²SCAN", "program": "dft", "known_error": "In our tests on 74 crystals, 83 quadrupole couplings of various elements lay typically 10% from the measured ones, and within 25% four times in five, though small ones can be far off."}, "notes": ["The gradients are for atoms at rest. Vzz is the tensor's principal value of largest size. A coupling is the size of eQVzz/h, for the isotope's tabulated quadrupole moment Q (Stone, IAEA, INDC(NDS)-0833, 2021).", "Spin–orbit coupling is left out, which can move the gradients at and beside Sn. In our tests it moved some heavy elements' by next to nothing, and Bi's in Bi₂Se₃ by over half.", "The remaining notes are on the crystal's structure and ground state.", "r²SCAN puts grey tin, the reference for Sn, about 0.1 eV per atom too far below white tin, the metal (against the real difference in Mehl et al., arXiv:2010.07168). So a metal's formation energy can be about 0.1 eV too high for each Sn atom, as our fit to measured intermetallics also finds, with a wide scatter. That changes its energy above the hull only where elemental Sn is a competing phase."], "caution": "Some of these results are doubtful; see the notes after them.", "structure": {"cell": {"a": 4.491, "c": 4.709}, "sites": [["Y", "1a", 0, 0, 0], ["Ga", "1c", 0.5, 0.5, 0], ["Sn", "2e", 0, 0.5, 0.5]], "relaxed_in": "r²SCAN", "starting_structure": "a calculated one from the Alexandria database"}, "values": {"sites": {"Y": {"Vzz_1e21_V_per_m2": 0.49, "asymmetry": 0.0}, "Ga": {"Vzz_1e21_V_per_m2": 6.62, "asymmetry": 0.0, "Vzz_axis": "along c", "isotope": "69Ga", "quadrupole_coupling_size_MHz": 27.4, "highest_NQR_line_MHz": 13.7}, "Sn": {"Vzz_1e21_V_per_m2": 14.3, "asymmetry": 0.53}}}, "ground_state": {"method": "r²SCAN", "program": "dft", "energy_above_hull_meV_per_atom": 80, "magnetic_order": "none"}, "notes_on_the_results": {"notes": ["By Löwdin's projections, Ga's p orbital along the axis of Vzz holds 0.53 electrons, and the two across it 0.71 each on average. These counts move charge from anions to cations, so they compare only between sites with like neighbours, and to about 0.03 electron. In our tests an imbalance of under 0.2 electron followed the gradient poorly.", "At Y and Sn, a coarser mesh of k-points may change the gradient by up to a quarter, or by 0.04 × 10²¹ V/m² where it is small."]}, "run_times": {"this_property": ["r²SCAN single point with electric field gradients (4 atoms, 10,368 k-points): 20 s on 16 vCPUs (Intel Xeon).", "r²SCAN single point with electric field gradients (4 atoms, 3,888 k-points): 23 s on 4 vCPUs (AMD EPYC).", "r²SCAN single point (4 atoms, 2,178 k-points): 22 s on 4 vCPUs (AMD EPYC).", "Together these used 8.3 vCPU-minutes."]}}